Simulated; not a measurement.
{"material": "HfO2 with Si on 3.12% of the cation sites and Ce on 3.12% of the cation sites, stress-free", "series": ["Fluorite oxides with 1 Si on cation sites and 1 Ce on cation sites, in a cell of 32 formula units, stress-free: the host changes", "HfO2 with 1 Si on cation sites and 1 X on cation sites, in a cell of 32 formula units, stress-free: the element X changes", "HfO2 with n Si on cation sites and n Ce on cation sites, in a cell of 32 formula units, stress-free: the number n changes"], "method": "Plane-wave PAW DFT in our DFT code, with static nuclei, in a neutral periodic cell of 32 formula units, Hf30SiCeO64. Structures were searched with the learned potential PET-MAD, which also proposed the steps, and relaxed on r²SCAN+rVV10's forces at the k-point (¼, ¼, ¼). Values in r²SCAN, PBEsol and LDA are each relaxed again in that functional, on its own lattice, and HSE06's are single points on the r²SCAN+rVV10 structures. Energies, gaps and charges are taken on four k-points that include Γ, after a search for lower electronic states, which also tries spin in the main method, and in the others if the gap is narrow. A gap is between the last filled and the first empty level there, a defect's included. The smooth cutoff is centred at 570 eV, or 510 eV in HSE06. The cell's edges are free and its angles held. The polar phase's long axis is a, its polar and spacer layers alternate along b, and its polar axis is c. Space groups are those of the pure oxides. The starting state was tested for a plateau by relaxing its atoms further, towards 0.001 eV/Å, and then its cell if they moved, and any fall of over 0.5 meV per formula unit was kept. The reversed states and any minimum on a route weren't tested so. The cations are in one fixed quasi-random arrangement. Coordinations are Hoppe's effective ones, with their weighted bond lengths. The dopants' and vacancies' sites aren't searched again in the reversed state, so it can differ in energy. Uniform reversal is a climbing elastic band on which the rows of anions along c are held in step, as is the ions' net shift along a and b. The atoms are otherwise free. A barrier is its top over the starting state. That top wasn't tested for a second unstable direction, so a lower way may lie beside it. The polarisation is half the charge that a reversal moves along c, by Berry phases. Those phases, and the images' and the reversed state's energies, are at (¼, ¼, ¼). The steepest slope is the field along c at which the band's own path would run downhill throughout. Nothing is relaxed in a field, so it only estimates the intrinsic coercive field. Real films switch by nuclei and moving walls, at lower fields. The free path holds no atoms, and its barrier depends on the cell's size. It was searched with PET-MAD, on which its way between the saddles rests. The other methods have only the saddle that is highest in the main one.", "known_errors": ["The checks against measurements give mean differences, for r²SCAN+rVV10 unless another method is named. Our marks were set beforehand. A value's is in brackets, and changes between compositions or stresses have to be within 50% of their size, with 80% going the right way.", "The polarisation by the tetragonal route, against spontaneous ones inferred from Y-doped HfO2 films: 12% off on 3 values (mark 20%). This met our marks.", "That polarisation, against √3 times the remanent one of (111) HfO2 films with Ce, Y or Zr: 2.1 times as large on 5 values (mark 20%); the changes are 46% off; 2 of 2 go the right way. This missed our marks. A remanent value counts only the part of a film that is polar and switches.", "The steepest slope of a uniform reversal's energy against its polarisation, on the route where it's least, against the coercive fields along c of (111) HfO2 films with Ce, Y or Zr: 7.7 times as large on 5 values (mark 50%). This missed our marks. Films switch by nuclei and moving walls.", "Barriers have no measured values. Other dopants weren't checked, nor the effects of vacancies or strain.", "VASP's r²SCAN+rVV10 differs by 4% on 22 barriers (of 74 meV per formula unit on average).", "In undoped crystals, on 24 barriers (of 106 meV per formula unit on average), the differences from the RPA are 5% for r²SCAN+rVV10, 7% for r²SCAN, 5% for PBEsol, 9% for LDA and 12% for HSE06.", "The free path is searched twice, the second time harder, and the lower sound one is kept. ", "Our DFT code warns that the Berry phases' mesh is coarse, but 2×2×4 k-points changed 15 polarisations by 0.3% at most.", "Another quasi-random arrangement of the dopants changed 48 uniform barriers by 11% on average, and 37 meV per formula unit at most."], "doubts": ["Some of these results are doubtful; see the notes after them."], "starting_state": {"r²SCAN+rVV10": {"a_b_c_A": [5.25, 5.015, 5.047], "volume_per_cation_site_A3": 33.22, "by_element": {"Si": {"coordination": 5.6, "bond_A": 1.839, "bader_charge_e": 3.28}, "Hf": {"coordination": 6.6, "bond_A": 2.126, "bader_charge_e": 2.73}, "Ce": {"coordination": 6.7, "bond_A": 2.255, "bader_charge_e": 2.41}, "O": {"coordination": 3.3, "bond_A": 2.112, "bader_charge_e": -1.37}}, "mean_anion_shifts_from_fluorite_A": {"tetragonal_along_a": 0.367, "polar_along_c": 0.259, "antipolar_along_c": 0.279}}, "gap_eV": {"r²SCAN+rVV10": 2.33, "HSE06": 3.97}}, "uniform_reversal": {"by the tetragonal structure": {"motion": "The threefold oxygens go back through their fluorite sites, and the same layers end polar.", "barrier_meV_per_formula_unit": {"r²SCAN+rVV10": 38.9, "r²SCAN": 34.3, "PBEsol": 41.1, "LDA": 44.4, "HSE06": 32.1}, "polarisation_uC_per_cm2": {"r²SCAN+rVV10": 48.8, "r²SCAN": 46.6, "PBEsol": 49.1, "LDA": 51.6}, "steepest_slope_as_a_field_there_and_back_MV_per_cm": {"r²SCAN+rVV10": [13.1, 12.4], "r²SCAN": [11.7, 11.1], "PBEsol": [13.7, 12.7], "LDA": [15.3, 14.2]}, "reversed_state's_energy_meV_per_formula_unit": {"r²SCAN+rVV10": -8.6, "r²SCAN": -7.7, "PBEsol": -5.8, "LDA": -6.3}, "r²SCAN+rVV10": {"tetragonal_minimum": "a distorted one, in which only 40% of the Hf and Zr that could have eight bonds keep them", "anions'_mean_travel_against_the_cations_A": 0.523, "effective_charge_of_an_anion_over_that_travel_e": -1.93, "images": {"charge_switched_uC_per_cm2": [0.0, 6.9, 15.6, 25.0, 37.3, 47.2, 51.9, 57.7, 70.1, 76.4, 84.2, 92.3, 97.5], "energy_meV_per_formula_unit": [0.0, 11.5, 31.6, 38.9, 27.3, 12.8, 6.3, 16.1, 27.9, 24.9, 15.6, -2.2, -8.6], "largest_force_left_eV_per_A": 0.04}}, "top": {"r²SCAN+rVV10": {"a_b_c_A": [5.243, 5.056, 5.056], "volume_per_cation_site_A3": 33.51, "by_element": {"Si": {"coordination": 4.0, "bond_A": 1.69, "bader_charge_e": 3.29}, "Hf": {"coordination": 6.2, "bond_A": 2.114, "bader_charge_e": 2.73}, "Ce": {"coordination": 7.3, "bond_A": 2.283, "bader_charge_e": 2.42}, "O": {"coordination": 3.0, "bond_A": 2.09, "bader_charge_e": -1.37}}, "mean_anion_shifts_from_fluorite_A": {"tetragonal_along_a": 0.332, "polar_along_c": 0.119, "antipolar_along_c": 0.101}}, "gap_eV": {"r²SCAN+rVV10": 2.44, "HSE06": 4.03}}}, "with the layers changing roles": {"motion": "The spacer layers turn polar as the polar ones turn into spacers. Halfway is the Pbcn structure, or the tetragonal one where the antipolar shift vanishes.", "barrier_meV_per_formula_unit": {"r²SCAN+rVV10": 63.3, "r²SCAN": 38.8, "PBEsol": 63.1, "LDA": 102.9, "HSE06": 27.4}, "HSE06_along_the_band": {"about": "The r²SCAN+rVV10 top is image 8, where the start is 0. HSE06 was run on each inner image whose r²SCAN+rVV10 energy over the start is positive and exceeds 80% of HSE06's at that top, and its highest counts as its top. Its own path wasn't relaxed.", "energy_by_image_meV_per_formula_unit": {"2": 20.1, "3": 27.0, "4": 22.3, "5": 2.1, "6": -11.5, "7": 1.8, "8": 22.9, "9": 27.4, "10": 20.2}}, "another_way": "In r²SCAN+rVV10 this band keeps an antipolar shift halfway, as the Pbcn structure does. A second band to the same state, begun by the tetragonal structure, has a barrier of 47.7 meV per formula unit. So this route's other values aren't for the lowest way to that state.", "polarisation_uC_per_cm2": {"r²SCAN+rVV10": 47.9, "r²SCAN": 45.4, "PBEsol": 48.3, "LDA": 51.2}, "steepest_slope_as_a_field_there_and_back_MV_per_cm": {"r²SCAN+rVV10": [13.1, 13.3], "r²SCAN": [11.6, 12.0], "PBEsol": [12.6, 13.0], "LDA": [17.5, 17.7]}, "reversed_state's_energy_meV_per_formula_unit": {"r²SCAN+rVV10": 1.1, "r²SCAN": -0.1, "PBEsol": 1.5, "LDA": 2.4}, "antipolar_shift_near_halfway_A": {"r²SCAN+rVV10": 0.39, "r²SCAN": 0.39, "PBEsol": 0.39, "LDA": 0.36}, "r²SCAN+rVV10": {"anions'_mean_travel_against_the_cations_A": 0.515, "effective_charge_of_an_anion_over_that_travel_e": -1.93, "images": {"charge_switched_uC_per_cm2": [0.0, 9.6, 19.7, 28.4, 34.9, 43.4, 47.7, 52.6, 61.0, 67.2, 75.7, 85.9, 95.7], "energy_meV_per_formula_unit": [0.0, 12.9, 39.7, 57.5, 62.0, 55.0, 50.1, 55.2, 63.5, 59.6, 41.9, 14.3, 1.1], "largest_force_left_eV_per_A": 0.04}}, "top": {"r²SCAN+rVV10": {"a_b_c_A": [5.511, 4.98, 5.115], "volume_per_cation_site_A3": 35.09, "by_element": {"Si": {"coordination": 5.6, "bond_A": 1.824, "bader_charge_e": 3.3}, "Hf": {"coordination": 5.8, "bond_A": 2.084, "bader_charge_e": 2.74}, "Ce": {"coordination": 6.0, "bond_A": 2.225, "bader_charge_e": 2.43}, "O": {"coordination": 2.8, "bond_A": 2.072, "bader_charge_e": -1.37}}, "mean_anion_shifts_from_fluorite_A": {"tetragonal_along_a": 0.488, "polar_along_c": -0.077, "antipolar_along_c": 0.316}}, "gap_eV": {"r²SCAN+rVV10": 2.61, "HSE06": 4.3}}}, "across the cation planes": {"motion": "The threefold oxygens go on through a plane of cations, by the Pbcm structure. That moves charge the opposite way to the other two routes.", "barrier_meV_per_formula_unit": {"r²SCAN+rVV10": 172.7, "r²SCAN": 184.0, "PBEsol": 171.3, "LDA": 164.7, "HSE06": 200.6}, "polarisation_uC_per_cm2": {"r²SCAN+rVV10": 73.9, "r²SCAN": 75.5, "PBEsol": 73.5, "LDA": 72.8}, "steepest_slope_as_a_field_there_and_back_MV_per_cm": {"r²SCAN+rVV10": [18.2, 19.0], "r²SCAN": [18.4, 20.3], "PBEsol": [19.8, 18.2], "LDA": [20.1, 18.8]}, "reversed_state's_energy_meV_per_formula_unit": {"r²SCAN+rVV10": 1.1, "r²SCAN": -0.1, "PBEsol": 1.5, "LDA": 2.4}, "r²SCAN+rVV10": {"anions'_mean_travel_against_the_cations_A": 0.747, "effective_charge_of_an_anion_over_that_travel_e": -2.05, "images": {"charge_switched_uC_per_cm2": [0.0, 8.3, 20.2, 35.0, 54.0, 75.5, 95.6, 113.1, 128.3, 140.2, 147.7], "energy_meV_per_formula_unit": [0.0, 10.7, 53.6, 100.0, 150.0, 172.7, 152.6, 104.0, 45.5, 10.0, 1.1], "largest_force_left_eV_per_A": 0.05}}, "top": {"r²SCAN+rVV10": {"a_b_c_A": [5.269, 4.96, 4.983], "volume_per_cation_site_A3": 32.56, "by_element": {"Si": {"coordination": 3.9, "bond_A": 1.688, "bader_charge_e": 3.26}, "Hf": {"coordination": 6.2, "bond_A": 2.115, "bader_charge_e": 2.72}, "Ce": {"coordination": 6.5, "bond_A": 2.265, "bader_charge_e": 2.4}, "O": {"coordination": 3.0, "bond_A": 2.081, "bader_charge_e": -1.36}}, "mean_anion_shifts_from_fluorite_A": {"tetragonal_along_a": 0.369, "polar_along_c": 0.633, "antipolar_along_c": 0.631}}, "gap_eV": {"r²SCAN+rVV10": 2.23, "HSE06": 3.79}}}}, "easiest_uniform_route": {"r²SCAN+rVV10": "by the tetragonal structure", "r²SCAN": "by the tetragonal structure", "PBEsol": "by the tetragonal structure", "LDA": "by the tetragonal structure", "HSE06": "with the layers changing roles", "note": "r²SCAN+rVV10 counts the second band with the layers changing roles. The other methods have only the first bands."}, "lowest_free_path_found": {"search": "PET-MAD relaxed 14 paths, towards 3 reversed states. The one that was kept, by its r²SCAN+rVV10 top, began as the route by the tetragonal structure, taken as a moving front. It has 3 high summits in PET-MAD, of which r²SCAN+rVV10 refined 1. No path began from the second, lower band with the layers changing roles, which might have led to a lower one.", "barrier_meV_per_formula_unit": {"r²SCAN+rVV10": 25.8, "r²SCAN": 22.7, "PBEsol": 28.3, "LDA": 29.1, "HSE06": 19.8}, "r²SCAN+rVV10": {"barrier_eV_per_cell": 0.83, "barrier_over_the_lowest_uniform_one": 0.66, "rows_of_oxygen_at_the_top": {"under a fifth of the way": 2, "on their way": 6, "over four fifths of the way": 0}}, "top": {"r²SCAN+rVV10": {"a_b_c_A": [5.224, 5.054, 5.06], "volume_per_cation_site_A3": 33.4, "by_element": {"Si": {"coordination": 4.0, "bond_A": 1.674, "bader_charge_e": 3.31}, "Hf": {"coordination": 6.3, "bond_A": 2.119, "bader_charge_e": 2.74}, "Ce": {"coordination": 7.1, "bond_A": 2.276, "bader_charge_e": 2.42}, "O": {"coordination": 3.0, "bond_A": 2.094, "bader_charge_e": -1.37}}, "mean_anion_shifts_from_fluorite_A": {"tetragonal_along_a": 0.318, "polar_along_c": 0.113, "antipolar_along_c": 0.088}}, "gap_eV": {"r²SCAN+rVV10": 2.55, "HSE06": 4.14}}}, "changes": {"from": "HfO2, stress-free", "the barrier to uniform reversal by the tetragonal structure, in meV per formula unit": {"r²SCAN+rVV10": -46.7, "r²SCAN": -50.3, "PBEsol": -38.7, "LDA": -34.5, "HSE06": -48.1, "methods_agree_on_the_sign": "yes"}, "the barrier to uniform reversal with the layers changing roles, in meV per formula unit": {"r²SCAN+rVV10": -29.5, "r²SCAN": -26.7, "PBEsol": -27.2, "LDA": -31.7, "HSE06": -24.6, "methods_agree_on_the_sign": "yes"}, "the barrier to uniform reversal across the cation planes, in meV per formula unit": {"r²SCAN+rVV10": 5.0, "r²SCAN": 2.0, "PBEsol": 0.8, "LDA": -1.5, "HSE06": 0.5, "methods_agree_on_the_sign": "too close to tell"}, "the barrier on the lowest free path found, in meV per formula unit": {"r²SCAN+rVV10": -35.1, "r²SCAN": -42.7, "PBEsol": -31.7, "LDA": -30.6, "methods_agree_on_the_sign": "yes", "note": "The two paths lead to different reversed states, by different routes, which the methods can rank differently."}, "the polarisation that reverses by the tetragonal structure, in μC/cm²": {"r²SCAN+rVV10": -5.1, "r²SCAN": -5.6, "PBEsol": -5.3, "LDA": -5.3, "methods_agree_on_the_sign": "yes"}, "the polarisation that reverses across the cation planes, in μC/cm²": {"r²SCAN+rVV10": 5.7, "r²SCAN": 6.2, "PBEsol": 5.8, "LDA": 5.4, "methods_agree_on_the_sign": "yes"}}, "r²SCAN+rVV10_structure_at_the_top_by_the_tetragonal_structure": {"cell_A": [[10.486, 0.0, 0.0], [0.0, 10.112, 0.0], [0.0, 0.0, 10.112]], "fractional_positions": {"Si": "0.9994 0.9973 0.0187", "Hf": "0.0085 0.0032 0.5066; 0.9921 0.2378 0.2506; 0.9877 0.2439 0.7693; 0.0074 0.5029 0.0091; 0.0102 0.5077 0.5101; 0.9888 0.7478 0.2484; 0.9923 0.7582 0.7750; 0.2476 0.0112 0.2598; 0.2356 0.9902 0.7641; 0.2625 0.2439 0.0098; 0.2523 0.2411 0.5167; 0.2353 0.4983 0.7562; 0.2664 0.7454 0.0084; 0.2543 0.7528 0.5088; 0.5022 0.0028 0.0060; 0.5069 0.0087 0.5068; 0.4986 0.2501 0.2592; 0.4921 0.2512 0.7493; 0.5010 0.4984 0.0079; 0.5092 0.5077 0.5101; 0.5002 0.7491 0.2655; 0.4961 0.7472 0.7546; 0.7382 0.0002 0.2567; 0.7358 0.0103 0.7536; 0.7482 0.2522 0.0051; 0.7679 0.2474 0.5042; 0.7459 0.5001 0.2576; 0.7462 0.5073 0.7599; 0.7449 0.7512 0.0137; 0.7668 0.7456 0.5102", "Ce": "0.2481 0.5043 0.2647", "O": "0.1566 0.1544 0.1511; 0.1044 0.1383 0.3914; 0.1438 0.1352 0.6505; 0.0761 0.0916 0.9053; 0.0830 0.3949 0.1595; 0.1648 0.3945 0.4252; 0.0778 0.3916 0.6633; 0.1528 0.3613 0.8985; 0.1341 0.6513 0.1238; 0.1041 0.6426 0.3816; 0.1520 0.6297 0.6265; 0.0929 0.6075 0.8675; 0.0728 0.9152 0.1445; 0.1651 0.8979 0.4068; 0.0845 0.8895 0.6546; 0.1592 0.8497 0.8856; 0.4023 0.1184 0.1415; 0.3555 0.1275 0.3881; 0.3932 0.1152 0.6379; 0.3390 0.1028 0.8948; 0.3533 0.3667 0.1394; 0.4141 0.3733 0.3968; 0.3362 0.3594 0.6529; 0.4114 0.3536 0.9005; 0.4019 0.6273 0.1392; 0.3664 0.6327 0.3968; 0.3985 0.6124 0.6457; 0.3456 0.6006 0.8960; 0.3330 0.8713 0.1469; 0.4115 0.8775 0.3935; 0.3378 0.8614 0.6513; 0.4119 0.8578 0.8999; 0.6489 0.1296 0.1328; 0.6075 0.1337 0.3830; 0.6433 0.1419 0.6310; 0.5893 0.1383 0.8857; 0.5951 0.3857 0.1499; 0.6650 0.3893 0.4061; 0.5863 0.3984 0.6575; 0.6581 0.3985 0.9047; 0.6459 0.6325 0.1456; 0.6114 0.6373 0.3949; 0.6500 0.6421 0.6446; 0.5948 0.6422 0.8978; 0.5865 0.8858 0.1493; 0.6637 0.8891 0.4068; 0.5831 0.8965 0.6556; 0.6637 0.8979 0.9057; 0.9067 0.1006 0.1084; 0.8576 0.1149 0.3704; 0.8962 0.1189 0.6261; 0.8316 0.1433 0.8633; 0.8348 0.3426 0.1681; 0.9207 0.3548 0.4124; 0.8334 0.3583 0.6632; 0.9032 0.3707 0.9125; 0.8910 0.6079 0.1325; 0.8590 0.6144 0.3826; 0.9000 0.6220 0.6358; 0.8463 0.6394 0.8820; 0.8273 0.8458 0.1721; 0.9178 0.8564 0.4111; 0.8358 0.8622 0.6665; 0.9195 0.8841 0.9307"}}, "notes_on_the_results": {"doubts": ["The free path's top lies at 0.45 eV a cell in PET-MAD and 0.83 in r²SCAN+rVV10, where an atom has moved 0.23 Å from the path. So the search is a poor guide here, and it wasn't tested that this saddle still joins the two states."]}, "run_times": ["tighter r²SCAN+rVV10 relaxations of the phases in our DFT code, 15 runs (96 atoms): 72 to 132 s each on 8 vCPUs (AMD EPYC 9755).", "one route's r²SCAN+rVV10 relaxations and elastic bands in our DFT code, with starts and steps from PET-MAD, 5 runs (96 atoms): 913 to 1,521 s each on 8 vCPUs (AMD EPYC 9755).", "a search for paths with PET-MAD, and its r²SCAN+rVV10 saddles in our DFT code, 2 runs (96 atoms): 1,167 to 1,173 s each on 16 vCPUs (AMD EPYC 9755, Intel Xeon 6975P-C).", "r²SCAN+rVV10 single points in our DFT code, with a search for lower electronic states and Bader charges (96 atoms): 3,439 s on 8 vCPUs (AMD EPYC 9755).", "the phases, bands and saddle relaxed again in r²SCAN, in our DFT code, with steps from PET-MAD (96 atoms): 2,762 s on 8 vCPUs (AMD EPYC 9755).", "tighter r²SCAN relaxations of the phases in our DFT code (96 atoms): 474 s on 8 vCPUs (AMD EPYC 9755).", "r²SCAN single points in our DFT code, with a search for lower electronic states (96 atoms): 1,181 s on 8 vCPUs (AMD EPYC 9755).", "the phases, bands and saddle relaxed again in PBEsol, in our DFT code, with steps from PET-MAD (96 atoms): 2,202 s on 8 vCPUs (AMD EPYC 9755).", "tighter PBEsol relaxations of the phases in our DFT code (96 atoms): 355 s on 8 vCPUs (AMD EPYC 9755).", "PBEsol single points in our DFT code, with a search for lower electronic states (96 atoms): 800 s on 8 vCPUs (AMD EPYC 9755).", "the phases, bands and saddle relaxed again in LDA, in our DFT code, with steps from PET-MAD (96 atoms): 2,442 s on 8 vCPUs (AMD EPYC 9755).", "tighter LDA relaxations of the phases in our DFT code (96 atoms): 271 s on 8 vCPUs (AMD EPYC 9755).", "LDA single points in our DFT code, with a search for lower electronic states (96 atoms): 652 s on 8 vCPUs (AMD EPYC 9755).", "HSE06 single points in our DFT code, with a search for lower electronic states, 2 runs (96 atoms): 112 to 132 s each on one H100.", "r²SCAN+rVV10 single points in our DFT code, with a search for lower electronic states and Berry phases (96 atoms): 3,914 s on 8 vCPUs (AMD EPYC 9755).", "r²SCAN single points in our DFT code, with a search for lower electronic states and Berry phases (96 atoms): 4,203 s on 8 vCPUs (AMD EPYC 9755).", "PBEsol single points in our DFT code, with a search for lower electronic states and Berry phases (96 atoms): 1,845 s on 8 vCPUs (AMD EPYC 9755).", "LDA single points in our DFT code, with a search for lower electronic states and Berry phases (96 atoms): 1,783 s on 8 vCPUs (AMD EPYC 9755).", "r²SCAN+rVV10 single points in our DFT code, with a search for lower electronic states, 3 runs (96 atoms): 340 to 582 s each on 8 vCPUs (AMD EPYC 9755)."]}